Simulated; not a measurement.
{"formula": "CoO2", "space_group": "C2/m", "property": "altermagnetism and spin splitting", "method": {"name": "r²SCAN+U+rVV10 (U = 2.3 eV on Co)", "program": "dft", "known_error": "Its classing of a given order agreed with a second analysis for all 137 antiferromagnets in our tests, so it is as sure as the calculated order and structure."}, "notes": ["These values belong to the calculated collinear order, which may well not be the real one, and another order would have others.", "The remaining notes are on the crystal's structure and ground state.", "In our tests on oxides, the gap in r²SCAN with a U missed measured ones by 0.5 eV on average, and was about as often too wide as too narrow.", "r²SCAN+U+rVV10 can choose the wrong magnetic order, or give one to a crystal that really has none.", "With a U, an order of the d orbitals can distort a crystal far more than it really does."], "caution": "The crystal's structure or ground state is in some doubt; see the notes after the results.", "values": {"is_altermagnet": false, "largest_spin_moment_within_a_sphere_μB": 1.04, "best_other_order_less_best_altermagnet_meV_per_magnetic_atom": -18}, "structure": {"cell": {"a": 4.896, "b": 2.781, "c": 8.855, "beta": 101.05}, "sites": [["Co", "2a", 0, 0, 0], ["Co", "2d", 0, 0.5, 0.5], ["O", "4i", 0.1302, 0, 0.3929], ["O", "4i", 0.2955, 0, 0.8929]], "relaxed_in": "r²SCAN+U+rVV10 (U = 2.3 eV on Co)", "starting_structure": "a calculated one from the Materials Project"}, "ground_state": {"method": "r²SCAN+U+rVV10", "program": "dft", "energy_above_hull_meV_per_atom": 200, "magnetic_order": "antiferromagnetic"}, "notes_on_the_results": {"notes": ["In the calculated order, spins are parallel out to 2.78 Å, and opposed in all of the Co1–Co1 pairs at 2.82 Å and in all of the Co2–Co2 pairs at 2.82 Å. An element's sites are numbered as they come in the structure. The real crystal's pattern can be another.", "It isn't an altermagnet, since a translation takes one spin's atoms to the other's, which makes the two spins' bands the same at every k-point. Of the orders that were searched, the best altermagnet lies 18 meV per Co higher. That compares the best order of each sort on the structure and k-points of the search's rougher runs, and so leaves out what each gains by relaxing.", "The remaining notes are on the crystal's structure and ground state.", "The crystal's structure is within 0.1 Å of space group R-3m.", "The crystal's relaxation began in space group C2/c with 6 atoms in the primitive cell, and didn't keep that symmetry.", "Another structure of this formula, one from our own calculations in space group Pnnm, lies 85 meV per atom below the crystal.", "Another structure of this formula, in space group C2/m, lies 52 meV per atom below the crystal."]}}